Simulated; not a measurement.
{"formula": "Sc6PdPt5", "space_group": "Cmmm", "property": "electric field gradients and quadrupole couplings", "method": {"name": "r²SCAN", "program": "dft", "known_error": "In our tests on 74 crystals, 83 quadrupole couplings of various elements lay typically 10% from the measured ones, and within 25% four times in five, though small ones can be far off."}, "notes": ["Spin–orbit coupling is left out, which can move the gradients at and beside Pt. In our tests it moved some heavy elements' by next to nothing, and Bi's in Bi₂Se₃ by over half."], "caution": "Some of these results are doubtful; see the notes after them.", "structure": {"cell": {"a": 4.643, "b": 13.952, "c": 6.57}, "sites": [["Sc", "4k", 0, 0, 0.2522], ["Sc", "8n", 0, 0.3327, 0.2499], ["Pd", "2b", 0.5, 0, 0], ["Pt", "2c", 0.5, 0, 0.5], ["Pt", "4i", 0, 0.1621, 0], ["Pt", "4j", 0, 0.1696, 0.5]], "relaxed_in": "r²SCAN", "starting_structure": "a calculated one from the Alexandria database"}, "values": {"sites": null}, "ground_state": {"method": "r²SCAN", "program": "dft", "energy_above_hull_meV_per_atom": 8, "magnetic_order": "none"}, "notes_on_the_results": {"notes": ["The gradients are for atoms at rest. Vzz is the tensor's principal value of largest size, in 10²¹ V/m², and η its asymmetry. A site's number counts its element's sites in the structure's order. None is given as a value, since a gradient at Pt didn't settle.", "At Pt1, Vzz = −3.48 along c and η = 0.48.", "The gradient at Pt2 didn't settle, since its Vzz of about +0.86 changes by 0.23 on a coarser mesh of k-points.", "At Pt3, Vzz = −0.40 along a and η = 0.37. A coarser mesh of k-points changes it by 5%.", "By Löwdin's projections, Pt1's d orbitals hold 9.04 electrons, and dxy + dx²−y² − (dxz + dyz)/2 − dz² is +0.02, with z along the axis of Vzz; Pt3's d orbitals hold 9.05 electrons, and dxy + dx²−y² − (dxz + dyz)/2 − dz² is 0.00, with z along the axis of Vzz. These counts move charge from anions to cations, so they compare only between sites with like neighbours, and to about 0.03 electron. A positive imbalance makes Vzz more positive, but uneven p orbitals, which aren't counted, often outweigh it.", "Vzz at other sites: Sc1 −0.52 (with η = 0.82, so of unsure sign), Sc2 +0.35, Pd +0.15 (with η = 0.94, so of unsure sign). Vzz at Pd is unsure, since it changes much with the k-points.", "At another element's site that isn't called unsure, a coarser mesh of k-points may change the gradient by up to a quarter, or by 0.04 × 10²¹ V/m² where it is small."]}, "run_times": {"this_property": ["r²SCAN single point with electric field gradients, 2 runs (12 atoms, 800 eV cutoff): 25 s (432 k-points) and 56 s (900 k-points) on 16 vCPUs (AMD EPYC).", "r²SCAN single point (12 atoms, 432 k-points): 16 s on 16 vCPUs (AMD EPYC).", "Together these used 26 vCPU-minutes."]}}